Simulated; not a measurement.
{"material": "TiH2", "space_group": "I4/mmm (139)", "method": "Plane-wave PAW DFT in our DFT code, on a perfect, fully ordered crystal, which may really be disordered, or stable only at another pressure or temperature. The main method, r²SCAN, relaxed it at 0 K within its space group, and searched its primitive cell for a lower electronic or magnetic state. Its Fermi surface is in r²SCAN, PBEsol, LAK (the meta-GGA of Lebeda, Aschebrock and Kümmel) and HSE06, all from that structure and any moments, with no further search. Spin–orbit coupling is left out unless it's named. The interpolated bands were cut into sheets at a row of energies, for a thermal mean at 295 K, and Chambers's formula was summed over the electrons' semiclassical orbits on them, without magnetic breakdown. Except in any section on phonons, the scattering isn't calculated. Every state is assumed to have either the same mean free path λ or the same relaxation time, whose size then cancels from the weak-field Hall coefficient.", "definitions": "The Hall tensor R is that of E = (R B) × J, and is negative for electrons. Its mean is a third of its trace. The Hall density is 1/|eR|, from that mean, and counts the carriers only for a single round pocket. ρλ is the resistivity times an equal path, and its mean is that of the mean conductivity. The Hall mobility is the size of the mean R over the mean resistivity, so in an anisotropic metal it mixes directions. It's left out where the anisotropy is extreme, or puts it above the mobility for every choice of axes. The ballistic conductance is per area of the named plane. x lies along a, y in the plane of a and b, and z at right angles to both.", "tests": "Our tests, as shares of a Hall tensor's largest component (or of 0.5e-10 m³/C, if that is more), for assumed scattering: in the main method, finer meshes and sheets moved about 4,000 metals' tensors at 0 K by a median 0.3%, about one in 100 by over 10%, and the worst by 56%. Our own sum over the triangles stands in for the orbits where the usual sheets failed, where ρλ differs over tenfold between directions, or where the tensors at 0 and 295 K lie very far apart. In PBEsol, VASP with BoltzTraP2 repeated 131 cells of up to 8 atoms within a median 2.5% for equal paths and 5% for equal times, though a tenth were over about 20% off, and the worst 73%. The finer settings moved the mean transverse magnetoresistance at 100 T nm by a median 0.3% of itself and up to 20%, where it's over 0.001%. HSE06's k-mesh is twice as coarse as the others', and neither it nor the phonons' meshes were tested.", "lab_check": "Our Hall coefficients missed their lab check, which was fixed beforehand for equal paths. In 15 nonmagnetic compounds at room temperature, two of them silicides and none an aluminide, the main method's differed from the measured ones by a median 59%, with one sign wrong, and 5 of 14 elements' signs were wrong too. For equal times the compounds' differed by 57%, with no sign wrong. With the phonons' own scattering they differed by 39%, with no sign wrong, in the 14 that gave a value. Most of the measurements are of films or were read off figures, and three doubtful ones were left out. Other studies of three of our worst misses, which we looked for only afterwards, differ from those used by up to tenfold and lie nearer to ours, so these figures may overstate our errors up to twofold.", "series": ["Crystals in I4/mmm with 2 H and 1 X in the primitive cell: Hall coefficients"], "doubts": ["Some of these results are doubtful; see the notes after them."], "with_the_phonons'_scattering": {"method": "The linearised Boltzmann equation was solved at 295 K, at each functional's own 0 K lattice and without spin–orbit coupling, with harmonic phonons and their couplings from density-functional perturbation theory. It leaves out thermal expansion, anharmonicity, defects and all other scattering. The mean free path is ρλ over the resistivity, averaged over three axes.", "by_method": {"r²SCAN": {"Hall_coefficient_1e-10_m3_C": {"field along a": -3.86, "field along c": -7.94, "mean": -5.22}, "resistivity_uohm_cm": {"along a": 24.2, "along c": 22.9, "mean": 23.7}, "mean_free_path_nm": 6.5, "Hall_mobility_cm2_V_s": 22.0, "cell_lengths_A": [3.191, 3.191, 4.185]}, "PBEsol": {"Hall_coefficient_1e-10_m3_C": {"field along a": -3.79, "field along c": -7.17, "mean": -4.91}, "resistivity_uohm_cm": {"along a": 27.0, "along c": 25.5, "mean": 26.4}, "mean_free_path_nm": 5.44, "Hall_mobility_cm2_V_s": 19.0, "cell_lengths_A": [3.169, 3.169, 4.16]}, "RPBE": {"Hall_coefficient_1e-10_m3_C": {"field along a": -2.61, "field along c": -6.23, "mean": -3.82}, "resistivity_uohm_cm": {"along a": 39.1, "along c": 39.0, "mean": 39.0}, "mean_free_path_nm": 3.68, "Hall_mobility_cm2_V_s": 9.8, "cell_lengths_A": [3.212, 3.212, 4.277]}}, "the_resistivity's_lab_check": "This method missed its lab check. At room temperature the main method differed from the measured phonon-limited resistivities of 10 compounds by a factor of 1.6 on average (7 too low). Studies of one compound can differ by 70%. It differed from 16 less certain values, most of which include defects' resistance, by a factor of 1.9 on average (15 too low)."}, "Hall_coefficient_at_295_K_for_assumed_scattering_1e-10_m3_C": {"r²SCAN": {"equal_mean_free_paths": {"field along a": -1.0, "field along c": -6.18, "mean": -2.73}, "equal_relaxation_times": {"field along a": -2.85, "field along c": -6.64, "mean": -4.12}}, "PBEsol": {"equal_mean_free_paths": {"field along a": -0.783, "field along c": -5.44, "mean": -2.34}, "equal_relaxation_times": {"field along a": -1.87, "field along c": -5.6, "mean": -3.12}}, "LAK": {"equal_mean_free_paths": {"field along a": -1.09, "field along c": -6.27, "mean": -2.81}, "equal_relaxation_times": {"field along a": -3.28, "field along c": -7.14, "mean": -4.57}}, "HSE06": {"equal_mean_free_paths": {"field along a": -1.03, "field along c": -7.56, "mean": -3.21}, "equal_relaxation_times": {"field along a": -4.04, "field along c": -9.24, "mean": -5.77}}}, "its_mean_for_equal_paths": {"sign": "All 4 methods with a value have it negative, though they share that assumption.", "range_across_methods_1e-10_m3_C": 0.87, "as_percent_of_their_mean_size": 31.0}, "from_that_mean": {"r²SCAN": {"sign": "as of electrons", "Hall_density_1e22_per_cm3": 2.29, "Hall_density_per_atom": 0.162, "Hall_mobility_for_each_nm_of_path_cm2_V_s": 1.77}, "PBEsol": {"sign": "as of electrons", "Hall_density_1e22_per_cm3": 2.67, "Hall_density_per_atom": 0.19, "Hall_mobility_for_each_nm_of_path_cm2_V_s": 1.59}, "LAK": {"sign": "as of electrons", "Hall_density_1e22_per_cm3": 2.22, "Hall_density_per_atom": 0.158, "Hall_mobility_for_each_nm_of_path_cm2_V_s": 1.83}, "HSE06": {"sign": "as of electrons", "Hall_density_1e22_per_cm3": 1.95, "Hall_density_per_atom": 0.138, "Hall_mobility_for_each_nm_of_path_cm2_V_s": 1.96}}, "by_band_in_r²SCAN_for_equal_paths": {"about": "The bands near the Fermi level, upwards in energy, but for those with next to no part. Two that a screw axis sticks together on a face of the zone count as one.", "bands": [{"percent_of_the_conductivity": 47.1, "part_of_the_mean_Hall_coefficient_1e-10_m3_C": 4.8}, {"percent_of_the_conductivity": 52.9, "part_of_the_mean_Hall_coefficient_1e-10_m3_C": -7.53}]}, "magnetoresistance": {"about": "The rise of the resistivity in a field, in % and to no finer than 0.001, for equal paths. It depends only on the field times the path. A mean is over fields and currents along x, y and z. These values have no lab check.", "transverse_mean": {"r²SCAN": {"100 T nm": 1.3, "1000 T nm": 60.0}, "PBEsol": {"100 T nm": 1.3, "1000 T nm": 56.0}, "LAK": {"100 T nm": 1.3, "1000 T nm": 60.0}, "HSE06": {"100 T nm": 1.3, "1000 T nm": 65.0}}, "longitudinal_mean": {"r²SCAN": {"100 T nm": 0.7, "1000 T nm": 21.0}, "PBEsol": {"100 T nm": 0.68, "1000 T nm": 19.0}, "LAK": {"100 T nm": 0.68, "1000 T nm": 21.0}, "HSE06": {"100 T nm": 0.69, "1000 T nm": 22.0}}, "in_r²SCAN_at_100_T_nm": {"field along x": {"current along x": 0.7, "current along y": 1.7, "current along z": 1.4}, "field along y": {"current along x": 1.7, "current along y": 0.7, "current along z": 1.4}, "field along z": {"current along x": 0.88, "current along y": 0.88, "current along z": 0.7}}}, "Fermi_surface": {"r²SCAN": {"rho_lambda_1e-16_ohm_m2": {"along a": 16.0, "along c": 14.3, "mean": 15.4}, "mean_speed_1e5_m_s": 3.32, "ballistic_conductance_1e15_S_m2": {"(001)": 0.506, "(100)": 0.483, "(110)": 0.461, "(101)": 0.491, "(111)": 0.482}}, "PBEsol": {"rho_lambda_1e-16_ohm_m2": {"along a": 15.1, "along c": 13.8, "mean": 14.7}, "mean_speed_1e5_m_s": 2.91, "ballistic_conductance_1e15_S_m2": {"(001)": 0.524, "(100)": 0.509, "(110)": 0.487, "(101)": 0.515, "(111)": 0.508}}, "LAK": {"rho_lambda_1e-16_ohm_m2": {"along a": 15.9, "along c": 14.4, "mean": 15.4}, "mean_speed_1e5_m_s": 3.45, "ballistic_conductance_1e15_S_m2": {"(001)": 0.505, "(100)": 0.486, "(110)": 0.463, "(101)": 0.492, "(111)": 0.483}}, "HSE06": {"rho_lambda_1e-16_ohm_m2": {"along a": 17.1, "along c": 15.1, "mean": 16.4}, "mean_speed_1e5_m_s": 4.68, "ballistic_conductance_1e15_S_m2": {"(001)": 0.48, "(100)": 0.454, "(110)": 0.428, "(101)": 0.461, "(111)": 0.45}}}, "at_0_K": {"Hall_coefficient_1e-10_m3_C": {"r²SCAN": {"equal_mean_free_paths": {"field along a": -1.02, "field along c": -6.32, "mean": -2.79}, "equal_relaxation_times": {"field along a": -2.95, "field along c": -6.82, "mean": -4.24}}}, "largest_change_of_a_component_with_finer_meshes_and_sheets_in_r²SCAN": {"equal_mean_free_paths": {"1e-10_m3_C": 0.004, "percent_of_the_largest_component": 0.1}, "equal_relaxation_times": {"1e-10_m3_C": 0.002, "percent_of_the_largest_component": 0.0}}}, "copper_calculated_likewise": {"Hall_coefficient_at_295_K_1e-10_m3_C": {"with_the_phonons'_scattering": {"r²SCAN": -0.399, "PBEsol": -0.389, "RPBE": -0.477}, "equal_mean_free_paths": {"r²SCAN": -0.357, "PBEsol": -0.358, "LAK": -0.35, "HSE06": -0.375}, "equal_relaxation_times": {"r²SCAN": -0.452, "PBEsol": -0.453, "LAK": -0.444, "HSE06": -0.472}}, "transverse_magnetoresistance_at_100_T_nm_percent": {"r²SCAN": 0.027, "PBEsol": 0.027, "LAK": 0.027, "HSE06": 0.028}}, "structure_in_r²SCAN": {"conventional_cell": {"lengths_A": [3.191, 3.191, 4.1847], "angles_deg": [90.0, 90.0, 90.0]}, "primitive_vectors_A": [[-1.5955, 1.5955, 2.0923], [1.5955, -1.5955, 2.0923], [1.5955, 1.5955, -2.0923]], "fractional_sites": [["Ti", 0.0, 0.0, 0.0], ["H", 0.75, 0.25, 0.5], ["H", 0.25, 0.75, 0.5]]}, "notes_on_the_results": {"doubts": ["In HSE06 the program warned of a possible lower state, with a gap or unpaired spins, though true metals can get that warning too. None was searched for.", "In r²SCAN its bands' parts of the mean Hall coefficient for equal paths nearly cancel, so unequal scattering could change even its sign."]}, "run_times": ["r²SCAN relaxation of the crystal, with a search for lower electronic states, in our DFT code (3 atoms): 173 s on 32 vCPUs (AMD EPYC).", "r²SCAN Fermi sheets at 295 K, with their orbits in a magnetic field, in our DFT code (3 atoms): 251 s on 16 vCPUs (Intel Xeon).", "r²SCAN Fermi sheets at 0 K, with their orbits in a magnetic field, in our DFT code, 2 runs (3 atoms): 23 to 34 s each on 16 vCPUs (AMD EPYC, Intel Xeon).", "PBEsol Fermi sheets at 295 K, with their orbits in a magnetic field, in our DFT code (3 atoms): 90 s on 16 vCPUs (Intel Xeon).", "LAK Fermi sheets at 295 K, with their orbits in a magnetic field, in our DFT code (3 atoms): 133 s on 16 vCPUs (Intel Xeon).", "HSE06 Fermi sheets at 295 K, with their orbits in a magnetic field, in our DFT code (3 atoms): 162 s on 16 vCPUs (Intel Xeon).", "r²SCAN phonons and their Hall coefficient, in our DFT code (3 atoms): 918 s on 32 vCPUs (Intel Xeon).", "PBEsol relaxation of the crystal, with a search for lower electronic states, in our DFT code (3 atoms): 193 s on 32 vCPUs (Intel Xeon).", "PBEsol phonons and their Hall coefficient, in our DFT code (3 atoms): 1,109 s on 32 vCPUs (Intel Xeon).", "RPBE relaxation of the crystal, with a search for lower electronic states, in our DFT code (3 atoms): 107 s on 32 vCPUs (AMD EPYC 9755).", "RPBE phonons and their Hall coefficient, in our DFT code (3 atoms): 547 s on 32 vCPUs (AMD EPYC)."]}